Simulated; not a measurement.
{"formula": "Ta2Mn21C6", "space_group": "Fmm2", "property": "electric field gradients and quadrupole couplings", "method": {"name": "r²SCAN", "program": "dft", "known_error": "In our tests on 74 crystals, none a known magnet or with a U, 83 quadrupole couplings lay typically 10% from the measured ones, but small ones can be far off, and in four salts with nearly degenerate d orbitals Fe's Mössbauer splittings were mostly 1.6 to 3 times too large."}, "notes": ["The gradients are for atoms at rest. Vzz is the tensor's principal value of largest size. A coupling is the size of eQVzz/h, for the isotope's tabulated quadrupole moment Q (Stone, IAEA, INDC(NDS)-0833, 2021). A site's number counts its element's sites in the structure's order.", "Spin–orbit coupling is left out, which can move the gradients at and beside Ta. In our tests it moved some heavy elements' by next to nothing, and Bi's in Bi₂Se₃ by over half.", "The gradients are those of the magnetic state, whose order, uneven filling of the orbitals or slight distortion can give a site a gradient or an asymmetry that the structure's symmetry forbids. Where it makes a site's atoms differ, the largest is given. An NQR line leaves out the hyperfine field of that order, which would split it.", "The remaining notes are on the crystal's structure and ground state.", "r²SCAN can give a metal moments that are too large, or that the real one lacks, and can choose the wrong order.", "r²SCAN's large moments on Mn made several metals' volumes over 5% too large in our tests."], "caution": "Some of these results are doubtful; see the notes after them.", "values": {"sites": {"Ta": {"Vzz_1e21_V_per_m2": -1.96, "asymmetry": 0.02, "isotope": "181Ta", "quadrupole_coupling_size_MHz": 150, "highest_NQR_line_MHz": 32.1}, "Mn1": {"Vzz_1e21_V_per_m2": -0.85, "asymmetry": 0.27, "Vzz_axis": "along a", "isotope": "55Mn", "quadrupole_coupling_size_MHz": 6.82, "highest_NQR_line_MHz": 2.02}, "Mn2": {"Vzz_1e21_V_per_m2": 0.82, "asymmetry": 0.77, "Vzz_axis": "towards a neighbouring Mn", "isotope": "55Mn", "quadrupole_coupling_size_MHz": 6.51, "highest_NQR_line_MHz": 1.79}, "Mn3": {"Vzz_1e21_V_per_m2": -2.51, "asymmetry": 0.38, "Vzz_axis": "along a", "isotope": "55Mn", "quadrupole_coupling_size_MHz": 20.0, "highest_NQR_line_MHz": 5.85}, "Mn4": {"Vzz_1e21_V_per_m2": -1.62, "asymmetry": 0.32, "Vzz_axis": "at 62° to its shortest bond (to C)", "isotope": "55Mn", "quadrupole_coupling_size_MHz": 12.9, "highest_NQR_line_MHz": 3.79}, "Mn5": {"Vzz_1e21_V_per_m2": 0.55, "asymmetry": 0.43, "Vzz_axis": "towards a neighbouring C", "isotope": "55Mn", "quadrupole_coupling_size_MHz": 4.37, "highest_NQR_line_MHz": 1.27}, "Mn6": {"Vzz_1e21_V_per_m2": 3.11, "asymmetry": 0.29, "Vzz_axis": "at 75° to its shortest bond (to C)", "isotope": "55Mn", "quadrupole_coupling_size_MHz": 24.8, "highest_NQR_line_MHz": 7.33}, "Mn7": {"Vzz_1e21_V_per_m2": 1.91, "asymmetry": 0.45, "Vzz_axis": "at 76° to its shortest bond (to C)", "isotope": "55Mn", "quadrupole_coupling_size_MHz": 15.3, "highest_NQR_line_MHz": 4.41}, "Mn8": {"Vzz_1e21_V_per_m2": 2.01, "asymmetry": 0.86, "Vzz_axis": "at 67° to its shortest bond (to C)", "isotope": "55Mn", "quadrupole_coupling_size_MHz": 16.0, "highest_NQR_line_MHz": 4.34}, "C1": {"Vzz_1e21_V_per_m2": -0.52, "asymmetry": 0.44}, "C2": {"Vzz_1e21_V_per_m2": -0.53, "asymmetry": 0.54}, "C3": {"Vzz_1e21_V_per_m2": -0.34, "asymmetry": 0.39}, "C4": {"Vzz_1e21_V_per_m2": 0.41, "asymmetry": 0.03}}}, "structure": {"cell": {"a": 10.674, "b": 10.841, "c": 10.812}, "sites": [["Ta", "8b", 0.25, 0.25, 0], ["Mn", "4a", 0, 0, 0.2386], ["Mn", "8c", 0, 0.1732, 0.4178], ["Mn", "8c", 0, 0.1766, 0.0734], ["Mn", "8d", 0.1613, 0, 0.4184], ["Mn", "8d", 0.1681, 0, 0.0748], ["Mn", "16e", 0.1159, 0.1109, 0.6341], ["Mn", "16e", 0.1167, 0.1116, 0.858], ["Mn", "16e", 0.1662, 0.1701, 0.2513], ["C", "4a", 0, 0, 0.539], ["C", "4a", 0, 0, 0.9602], ["C", "8c", 0, 0.2132, 0.7388], ["C", "8d", 0.2262, 0, 0.7464]], "relaxed_in": "r²SCAN", "starting_structure": "a calculated one from the Alexandria database"}, "ground_state": {"method": "r²SCAN", "program": "dft", "energy_above_hull_meV_per_atom": 140, "magnetic_order": "ferrimagnetic", "kind_of_order_is_decided_in_this_method": false}, "notes_on_the_results": {"notes": ["By Löwdin's projections, Mn3's d orbitals hold 5.76 electrons, and dxy + dx²−y² − (dxz + dyz)/2 − dz² is −0.11, with z along the axis of Vzz; Mn6's d orbitals hold 5.90 electrons, and dxy + dx²−y² − (dxz + dyz)/2 − dz² is −0.06, with z along the axis of Vzz; Mn8's d orbitals hold 5.78 electrons, and dxy + dx²−y² − (dxz + dyz)/2 − dz² is +0.05, with z along the axis of Vzz. These counts move charge from anions to cations, so they compare only between sites with like neighbours, and to about 0.03 electron. A positive imbalance makes Vzz more positive, but uneven p orbitals, which aren't counted, often outweigh it.", "At Ta, C1, C2, C3 and C4, a coarser mesh of k-points may change the gradient by up to a quarter, or by 0.04 × 10²¹ V/m² where it is small.", "Where the asymmetry is near 1, Vzz's sign and axis say little.", "The remaining notes are on the crystal's structure and ground state.", "The crystal's relaxation began in space group Fm-3m with 29 atoms in the primitive cell, and didn't keep that symmetry.", "The magnetic order is undecided, since the runs disagree on how the lowest states rank."]}, "run_times": {"this_property": ["r²SCAN single point with electric field gradients, 2 runs (29 atoms, spin-polarised): 5.8 min (6×6×6 k-mesh) and 10 min (7×7×7 k-mesh) on 16 vCPUs (Intel Xeon).", "r²SCAN single point (29 atoms, 7×7×7 k-mesh, spin-polarised): 11 min on 16 vCPUs (Intel Xeon).", "Together these used 7.4 vCPU-hours."]}}